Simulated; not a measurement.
{"formula": "Fe2BP3O12", "space_group": "P6_3/m", "property": "electric field gradients and quadrupole couplings", "method": {"name": "r²SCAN+U (U = 2.5 eV on Fe)", "program": "dft", "known_error": "In our tests on 74 crystals, none a known magnet or with a U, 83 quadrupole couplings lay typically 10% from the measured ones, but small ones can be far off, and in four salts with nearly degenerate d orbitals Fe's Mössbauer splittings were mostly 1.6 to 3 times too large."}, "notes": ["The gradients are for atoms at rest. Vzz is the tensor's principal value of largest size. A coupling is the size of eQVzz/h, for the isotope's tabulated quadrupole moment Q (Stone, IAEA, INDC(NDS)-0833, 2021). A site's number counts its element's sites in the structure's order.", "The gradients are those of the magnetic state, whose order, uneven filling of the orbitals or slight distortion can give a site a gradient or an asymmetry that the structure's symmetry forbids. Where it makes a site's atoms differ, the largest is given. An NQR line leaves out the hyperfine field of that order, which would split it.", "The remaining notes are on the crystal's structure and ground state.", "In our tests on oxides, the gap in r²SCAN with a U missed measured ones by 0.5 eV on average, and was about as often too wide as too narrow.", "r²SCAN+U can choose the wrong magnetic order, or give one to a crystal that really has none."], "values": {"sites": {"Fe": {"Vzz_1e21_V_per_m2": 0.24, "asymmetry": 0.0}, "B": {"Vzz_1e21_V_per_m2": 2.37, "asymmetry": 0.0, "Vzz_axis": "along c", "isotope": "11B", "quadrupole_coupling_size_MHz": 2.33, "highest_NQR_line_MHz": 1.16}, "P": {"Vzz_1e21_V_per_m2": 3.74, "asymmetry": 0.18}, "O1": {"Vzz_1e21_V_per_m2": 12.0, "asymmetry": 0.11, "isotope": "17O", "quadrupole_coupling_size_MHz": 7.44, "highest_NQR_line_MHz": 2.23}, "O2": {"Vzz_1e21_V_per_m2": 9.23, "asymmetry": 0.65, "isotope": "17O", "quadrupole_coupling_size_MHz": 5.71, "highest_NQR_line_MHz": 1.6}, "O3": {"Vzz_1e21_V_per_m2": 9.92, "asymmetry": 0.23, "isotope": "17O", "quadrupole_coupling_size_MHz": 6.14, "highest_NQR_line_MHz": 1.82}}}, "structure": {"cell": {"a": 8.037, "c": 7.44}, "sites": [["Fe", "4f", "1/3", "2/3", 0.0485], ["B", "2a", 0, 0, 0.25], ["P", "6h", 0.3601, 0.0452, 0.25], ["O", "6h", 0.0577, 0.1903, 0.25], ["O", "6h", 0.1251, 0.5219, 0.25], ["O", "12i", 0.1629, 0.7298, 0.5798]], "relaxed_in": "r²SCAN+U (U = 2.5 eV on Fe)", "starting_structure": "a measured one from the Crystallography Open Database"}, "ground_state": {"method": "r²SCAN+U", "program": "dft", "energy_above_hull_meV_per_atom": 0, "magnetic_order": "antiferromagnetic"}, "notes_on_the_results": {"notes": ["By Löwdin's projections, B's p orbital along the axis of Vzz holds 0.48 electrons, and the two across it 0.60 each on average. These counts move charge from anions to cations, so they compare only between sites with like neighbours, and to about 0.03 electron. In our tests an imbalance of under 0.2 electron followed the gradient poorly."]}, "run_times": {"this_property": ["r²SCAN+U single point with electric field gradients (36 atoms, 5×5×5 k-mesh, spin-polarised): 32 s on 16 vCPUs (AMD EPYC).", "r²SCAN+U single point (36 atoms, 5×5×5 k-mesh, spin-polarised): 42 s on 16 vCPUs (AMD EPYC).", "Together these used 20 vCPU-minutes."]}}